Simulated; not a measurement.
{"step": "SiH3Cl* → SiH2Cl* + H*", "covered_by": "CH2CHCH2*, 6 in the cell, or 3.8 a nm²", "face": "PtSi(011)", "about": "Part of a network of reactions for the thermal atomic layer deposition of PtSi on itself. The slab was cut from the crystal at rev-vdW-DF2's lattice (a = 5.657, b = 3.626, c = 5.967 Å), and is 8.2 Å thick, with its lowest 50% of atoms held and Si outermost. In rev-vdW-DF2 it had the lowest surface energy of 37 endings of 9 low-index faces that aren't polar, each in its smallest cell, at chemical potentials midway between those of the film's equilibria with its two neighbouring solids. In rev-vdW-DF2's tests of this slab with Cl, CO and an adatom, a finer k-mesh than the energies' moved an energy of adsorption by up to 0.02 eV (1.4%), and more held layers by 0.11 eV (9.7%), where the percentages are of those energies' mean size.", "method": "Plane-wave PAW DFT in our DFT code. rev-vdW-DF2 made the structures and vibrations, from starts that learned potentials proposed, and r²SCAN+rVV10, optB88-vdW and RPBE are single points on those structures. optB88-vdW is close kin to rev-vdW-DF2, so their agreement shows little. RPBE has no dispersion, so it binds large fragments too weakly, to the slab and to each other. A star marks what is adsorbed. Energies are electronic, with no zero-point energy unless they say so. PET-MAD ran with D3 dispersion. The slab is Pt48Si48, with its lowest 48 atoms held, in a cell of 1.58 nm² by 25 Å, with a dipole correction. Its k-mesh is 2×2 shifted for structures and 2×2 shifted for energies, which are extrapolated from a Gaussian smearing of 0.2 eV. Each energy had a search for lower electronic states. rev-vdW-DF2's also tested for a magnet, and the other methods have spin only where it found one. In a bond or a structure the slab's atoms are marked (s) and the layer's (l), and z is from the slab's highest atom under the layer alone. Atoms count as bonded within 1.22 times the sum of their covalent radii plus 0.1 Å, and hollows of different stacking aren't told apart. Wavenumbers are with the slab held still, so by the reduced mass the stretch of a bond to one of its atoms is too low, by up to about half where that atom is much the lighter. The layer is held still too, so the stretch of a heavy atom's bond to one of its light atoms can be several times too low. The layer's copies are spectators, and whatever the equation names is added to them. Every structure has that same count, which stay whole on the slab but are arranged anew, and its energy is taken against the layer alone, as its own search arranged it, which needn't be the lowest way. What is added can squeeze the spectators into the rest of a small cell, which can cost more than on a wide face at this coverage. Only a metal atom that is added, bare or in a complex, may bond to spectators, and not if one of its ligands is their like. Any other bond to one counts as another species, and so as another step. Whether such a layer would form, or last at a process's temperature, isn't tested here. Each reactant and product is at its lowest found, in a cell of its own with the whole layer. But SiH3Cl* was sought by landing the free molecule, so a lower form may lie behind a barrier. A path may pass through such a form, and the values still count from the given one.", "the_layer_alone_in_rev-vdW-DF2": {"copies_by_their_bonds": {"C to 1 Si": 4, "C to 1 Pt; C to 1 Si (×2)": 2}}, "search": "The learned potential PET-MAD began 18 scans and 40 guesses with the bonds half made, tried tops in 112 further arrangements of the spectators, and refined the lowest. A further search put DFT's top on the clean face among the spectators. DFT tried only the lowest few paths, and a lower one may exist. Moves between sites, of the spectators too, are taken to be faster than the step.", "known_errors": ["Against 15 barriers of small molecules on Ru, Rh, Ir and NiAl, derived from measurements (three are those of functionals that match molecular beams, one of them RPBE), the mean absolute error was 0.41 eV (46% of the mean size) in rev-vdW-DF2, 0.50 (55%) in r²SCAN+rVV10, 0.35 (39%) in optB88-vdW and 0.16 (18%) in RPBE. On average rev-vdW-DF2 put the 7 from the gas 0.56 eV (77%) too low, the 5 splittings on the surface 0.29 eV (31%) too low and the 3 recombinations 0.28 eV (22%) too high. In rev-vdW-DF2, 29 differences between them of over 0.2 eV (0.87 on average) were 58% off, and 86% had the right sign. So rev-vdW-DF2 missed our pass mark (0.2 eV and 25%, with differences under 50% off and 85% right in sign). RPBE met it. Trends between faces are barely tested. No measured case had a halogen, a precursor or a large ligand, or was on Mo or a silicide.", "That check is of clean faces. Among spectators only two values were checked, water's binding among O on Ru and CO's barrier to burning among O on Rh (with 0.44 of a layer, against the measured 0.5), and the mean absolute error was 0.18 eV (20% of the mean size) in rev-vdW-DF2, 0.33 (37%) in r²SCAN+rVV10, 0.18 (21%) in optB88-vdW and 0.27 (30%) in RPBE. These are too few for a pass.", "A lower arrangement may exist. A fragment that is no step's reactant has seldom had such a start.", "Of 161 random states and tops on covered faces, a search twice as long from another seed found one lower by over 0.1 eV for 29 (18%), by 1.12 eV at most, and only a higher one for 25. It found one for 1 of the 2 that had none.", "In 14 random cases with no spin in the narrower cells, VASP's r²SCAN+rVV10 gave the saddles' heights over their two ends within 0.008 eV of this program's on average (1.0% of their mean size), and 0.04 eV at worst."], "outcome": "The top is a saddle that was converged on DFT's forces, with a negative curvature along its mode. DFT relaxations from its two sides gave the structures before and after it. Those could stop at 0.05 eV/Å, so either may be a shelf and no true minimum.", "top_above_the_reactants_eV": {"covered": {"rev-vdW-DF2": 0.81, "r²SCAN+rVV10": 0.96, "optB88-vdW": 0.7, "RPBE": 0.78, "range": "0.26 eV, 32% of their mean size (0.26 eV without RPBE)"}, "clean": {"rev-vdW-DF2": 0.33, "r²SCAN+rVV10": 0.29, "optB88-vdW": 0.4, "RPBE": 0.37}}, "top_above_the_free_molecule_eV": {"covered": {"rev-vdW-DF2": 0.46, "r²SCAN+rVV10": 0.59, "optB88-vdW": 0.22, "RPBE": 1.02, "range": "0.80 eV, 140% of their mean size (0.37 eV without RPBE)", "signs": "agree"}, "clean": {"rev-vdW-DF2": 0.01, "r²SCAN+rVV10": -0.06, "optB88-vdW": 0.0, "RPBE": 0.56}}, "top_above_the_products_eV": {"covered": {"rev-vdW-DF2": 1.35, "r²SCAN+rVV10": 1.52, "optB88-vdW": 1.37, "RPBE": 1.14, "range": "0.38 eV, 28% of their mean size (0.17 eV without RPBE)"}, "clean": {"rev-vdW-DF2": 1.64, "r²SCAN+rVV10": 1.88, "optB88-vdW": 1.64, "RPBE": 1.72}}, "reaction_energy_eV": {"covered": {"rev-vdW-DF2": -0.55, "r²SCAN+rVV10": -0.56, "optB88-vdW": -0.67, "RPBE": -0.36, "range": "0.31 eV, 58% of their mean size (0.12 eV without RPBE)", "signs": "agree"}, "clean": {"rev-vdW-DF2": -1.31, "r²SCAN+rVV10": -1.59, "optB88-vdW": -1.24, "RPBE": -1.35}}, "rise_of_the_top_from_the_clean_face_eV": {"rev-vdW-DF2": 0.44, "r²SCAN+rVV10": 0.65, "optB88-vdW": 0.22, "RPBE": 0.47, "range": "0.43 eV, 97% of their mean size (0.43 eV without RPBE)", "signs": "agree"}, "rates": {"about": "By transition-state theory, at kT/h over the highest in free energy of the top and the two sides, with no tunnelling, diffusion or count of equivalent paths. Where two fragments meet, a constant is per site, and is to be multiplied by both coverages. The adsorbate's atoms vibrate harmonically on a rigid slab, with imaginary modes and those under 50 cm⁻¹ raised to that, which understates the entropy of what is loosely bound. They leave out the layer's own vibrations and the entropy of its arrangements.", "°C": [200, 300, 400], "forward": {"rev-vdW-DF2_zero_point_change_to_the_top_eV": -0.09, "rev-vdW-DF2_prefactor_over_the_top_at_300_°C_per_s": "1.6e+11", "log10_rate_constant_per_s": {"rev-vdW-DF2": [3.6, 4.9, 5.9], "r²SCAN+rVV10": [2.0, 3.6, 4.7], "optB88-vdW": [4.7, 5.9, 6.7], "RPBE": [3.9, 5.2, 6.1], "range": [2.7, 2.3, 2.0], "range_without_RPBE": [2.7, 2.3, 2.0]}}, "backward": {"rev-vdW-DF2_zero_point_change_to_the_top_eV": -0.1, "rev-vdW-DF2_prefactor_over_the_top_at_300_°C_per_s": "1.1e+13", "log10_rate_constant_per_s": {"rev-vdW-DF2": [-0.4, 2.0, 3.7], "r²SCAN+rVV10": [-2.1, 0.6, 2.5], "optB88-vdW": [-0.6, 1.8, 3.6], "RPBE": [1.9, 3.9, 5.3], "range": [4.0, 3.3, 2.8], "range_without_RPBE": [1.7, 1.4, 1.2]}}, "from_the_gas": {"about": "Of an ideal gas that is trapped at every collision, and then either leaves or takes this step, on 15 sites a nm². It assumes a free way to where the path begins, which may be a ready hole in the layer, so the real chance may be orders of magnitude lower.", "collisions_per_site_and_s_at_10_Pa": [9900.0, 9000.0, 8300.0], "log10_chance_per_collision_if_the_way_in_is_free": {"rev-vdW-DF2": [-8.1, -7.2, -6.6], "r²SCAN+rVV10": [-9.5, -8.4, -7.6], "optB88-vdW": [-5.7, -5.2, -4.8], "RPBE": [-14.2, -12.2, -10.8], "range": [8.5, 7.0, 6.0], "range_without_RPBE": [3.8, 3.2, 2.8]}}}, "in_rev-vdW-DF2": {"apart": {"SiH3Cl*": "it lies clear of the slab", "H*": "H to 1 Si", "SiH2Cl*": "Si to 1 Pt"}, "along_the_path": {"before": {"eV_against_the_top_on_the_structures_mesh": -0.32, "parting_Si1–H3_Å": 1.49, "bonded": "no bond to the slab"}, "top": {"eV_against_the_top_on_the_structures_mesh": 0.0, "parting_Si1–H3_Å": 1.66, "bonded": "Si to 1 Si"}, "after": {"eV_against_the_top_on_the_structures_mesh": -0.89, "parting_Si1–H3_Å": 3.04, "bonded": "Si to 1 Si; H to 1 Pt"}}, "at_the_top": {"bonds_to_the_slab_Å": {"Si1–Si(s)": [2.61]}, "own_bonds_Å": {"Si1–H2": 1.5, "Si1–H3": 1.66, "Si1–H4": 1.5, "Si1–Cl5": 2.18}, "bader_charge_e": -0.23, "bader_charges_e": {"Si1": 2.21, "H2": -0.63, "H3": -0.41, "H4": -0.64, "Cl5": -0.75}, "work_function_eV": {"the_layer_alone": 4.15, "with_it": 4.62}, "wavenumbers_cm-1": "151i 51 73 130 180 287 373 498 687 792 827 862 1028 2057 2125", "to_the_nearest_spectators_Å": ["H4–H(l) 2.19", "H2–H(l) 2.25", "H2–H(l) 2.54"], "structure_Å": "Si1 0.00 0.00 2.05; H2 1.17 -0.49 2.86; H3 -0.47 0.98 0.79; H4 -1.16 -0.91 2.30; Cl5 -0.33 1.70 3.38; Si(s) 1.18 -1.11 0.00; H(l) -3.30 -1.34 2.04; H(l) 3.25 -0.80 3.66; H(l) 1.73 -2.90 3.46"}}, "notes": ["The two faces' tops are bound in unlike ways, so their difference includes a change of path.", "In RPBE the reactant lies above the free molecule at this structure, so barriers and rates from that state mean little there."], "run_times": ["a search for a fragment's layers with the learned potential PET-MAD (208 atoms): 12,442 s on 16 vCPUs (AMD EPYC).", "anneals by molecular dynamics, and relaxations with a learned potential, and not DFT (144 atoms): 141 s on one shared H100.", "relaxations with a learned potential, and not DFT (144 atoms): 2 s on one shared H100.", "rev-vdW-DF2 relaxation of a slab in our DFT code, 4 runs (144 atoms): 504 to 776 s each on 16 vCPUs (AMD EPYC).", "rev-vdW-DF2 single point on a slab in our DFT code, with a search for lower electronic states, 4 runs (144 to 149 atoms): 60 to 624 s each on 16 vCPUs (AMD EPYC, Intel Xeon).", "a search for a fragment's poses with the learned potential PET-MAD (101 atoms): 316 s on 16 vCPUs (Intel Xeon).", "a search for a step's saddles with the learned potential PET-MAD, 3 runs (101 to 149 atoms): 1,273 to 2,704 s each on 16 vCPUs (AMD EPYC, Intel Xeon).", "a search for a fragment's poses among spectators with the learned potential PET-MAD (149 atoms): 797 s on 16 vCPUs (AMD EPYC).", "rev-vdW-DF2 search for a saddle and its ends in our DFT code, with the learned potential PET-MAD choosing the steps, 3 runs (149 atoms): 986 to 1,943 s each on 16 vCPUs (Intel Xeon).", "r²SCAN+rVV10 single point on a slab in our DFT code, with a search for lower electronic states, 2 runs (144 to 149 atoms): 250 to 285 s each on 16 vCPUs (AMD EPYC, Intel Xeon).", "optB88-vdW single point on a slab in our DFT code, with a search for lower electronic states, 2 runs (144 to 149 atoms): 73 to 171 s each on 16 vCPUs (AMD EPYC, Intel Xeon).", "RPBE single point on a slab in our DFT code, with a search for lower electronic states, 2 runs (144 to 149 atoms): 58 to 71 s each on 16 vCPUs (AMD EPYC, Intel Xeon).", "rev-vdW-DF2 force constants of an adsorbate by finite differences in our DFT code (149 atoms): 999 s on 16 vCPUs (Intel Xeon)."]}